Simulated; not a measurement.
{"formula": "Zr5Ga2Sn2", "space_group": "Cmce", "property": "orbital make-up of the electronic states", "method": {"name": "r²SCAN, with Löwdin's projections of the states", "program": "our DFT code", "known_error": "In our tests on 61 crystals, our DFT code and VASP agreed within 0.05 eV on a centre and 1 point on a share nine times in ten, but another choice of orbitals often changes a share by 10 to 60% of itself, and typically moves a centre by 0.1 eV, or by 0.3 for an early metal's d and 0.7 for a metal's p."}, "notes": ["Our DFT code projects the states on free atoms' orbitals, made orthogonal by Löwdin's method, and our own script averages over energy, so counts and shares are approximate.", "A shell's centre is the mean energy of the middle 80% of its filled states, over all its element's atoms, and its marks are the means around their 10% and 90% points. Its count includes its share of the bonds, so a formally empty shell has one too.", "Energies are from the Fermi level, and states are counted down to −17 eV. A shell may have gaps between its marks, so its centre is a mean and needn't be a level. Weight in a distant band can pull a mark far out, and the centre too.", "Densities of states are of both spins, and are converged to about 5%, except beside narrow peaks and in dips. Those at the Fermi level are averaged over about 0.1 eV, so beside a steep edge they take in its tail.", "The rest of the states lies in shells that aren't named, such as most elements' outer s, or in no orbital, as between the atoms. Most metals' empty p shells aren't projected on, so their neighbours' counts and shares take in part of that weight.", "These states are calculated without spin–orbit coupling, which would split Sn 5p."], "values": {"filled_shells": {"Zr 4d": {"electrons_per_atom": 3.0, "centre_eV": -1.59, "lower_mark_eV": -5.0, "upper_mark_eV": -0.3}, "Ga 4s": {"electrons_per_atom": 1.1, "centre_eV": -6.56, "lower_mark_eV": -7.9, "upper_mark_eV": -4.1}, "Ga 4p": {"electrons_per_atom": 2.4, "centre_eV": -2.09, "lower_mark_eV": -5.2, "upper_mark_eV": -0.9}, "Sn 5s": {"electrons_per_atom": 1.4, "centre_eV": -7.61, "lower_mark_eV": -8.6, "upper_mark_eV": -5.1}, "Sn 5p": {"electrons_per_atom": 3.0, "centre_eV": -2.34, "lower_mark_eV": -4.1, "upper_mark_eV": -0.9}}, "states_at_the_fermi_level_per_eV_per_atom": 0.69, "mean_states_per_eV_per_atom_in_ranges_from_the_fermi_level": {"−1.5 to 0 eV": 0.9, "−0.3 to 0 eV": 0.76, "0 to 0.3 eV": 0.67, "0 to 1.5 eV": 0.59}, "shares_at_the_fermi_level_percent": {"Zr 4d": 85, "Sn 5p": 6, "Ga 4p": 3, "Sn 5s": 1, "the rest": 5}, "states_at_the_fermi_level_per_eV_per_atom_of_its_element": {"Zr 4d": 1.06, "Ga 4s": 0.01, "Ga 4p": 0.1, "Sn 5s": 0.016, "Sn 5p": 0.2}}, "structure": {"cell": {"a": 14.257, "b": 7.433, "c": 7.384}, "sites": [["Zr", "4a", 0, 0, 0], ["Zr", "16g", 0.1259, 0.1735, 0.3253], ["Ga", "8f", 0, 0.1262, 0.625], ["Sn", "8d", 0.212, 0, 0]], "relaxed_in": "r²SCAN", "starting_structure": "a calculated one from the Alexandria database"}, "ground_state": {"method": "r²SCAN", "program": "our DFT code", "energy_above_hull_meV_per_atom": 92, "magnetic_order": "none"}, "notes_on_the_results": {"notes": ["Within 1.5 eV of the Fermi level the density of states, per eV and atom and averaged over about 0.1 eV, is highest (1.32) at −1.20 eV. It stays above half of that from −2.12 to +0.08 eV, which reaches beyond those 1.5 eV. Within 1.5 eV of the Fermi level it is lowest (0.34) at +0.70 eV."]}, "run_times": {"this_property": ["Our DFT code, r²SCAN single point with density of states (18 atoms, 180 k-points, 900-point k-mesh for the density of states): 1.7 min on 16 vCPUs (Intel Xeon)."]}}